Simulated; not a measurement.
{"formula": "Zr4TiSiSb2", "space_group": "I4/mcm", "property": "Bader charges", "method": {"name": "r²SCAN, with Bader's analysis of the density", "program": "our DFT code", "known_error": "In our tests on over 100 crystals, our DFT code's and VASP's mean charges of an element differed by 0.01 e in the median, and by about 0.3 e at most, in perchlorates, where our DFT code's match a calculation with all the electrons."}, "notes": ["A Bader charge is not an oxidation state: in a salt it's usually smaller, and in an alloy it also counts how the atoms share the space.", "Our own script averages the atoms' charges, and gives any maximum of the density on a bond between two like atoms of a non-metal or metalloid to those atoms.", "Electrons between the atoms, as in an electride, count as an atom's unless the density has a maximum there.", "The values leave out spin–orbit coupling."], "structure": {"cell": {"a": 10.973, "c": 5.37}, "sites": [["Zr", "16k", 0.0781, 0.2089, 0], ["Ti", "4b", 0, 0.5, 0.25], ["Si", "4a", 0, 0, 0.25], ["Sb", "8h", 0.1564, 0.6564, 0]], "relaxed_in": "r²SCAN", "starting_structure": "a calculated one, made by putting other elements into a structure from the Materials Project or the Crystallography Open Database and relaxing it with the learned potential PET-OMat"}, "values": {"mean_charges_e": {"Zr": 1.07, "Ti": 0.88, "Si": -1.67, "Sb": -1.75}, "mean_basin_volumes_Å3": {"Zr": 16.8, "Ti": 13.4, "Si": 21.0, "Sb": 30.0}}, "ground_state": {"method": "r²SCAN", "program": "our DFT code", "energy_above_hull_meV_per_atom": 0, "magnetic_order": "none"}, "run_times": {"this_property": ["Our DFT code, r²SCAN single point with Bader charges (16 atoms, 320 k-points): 48 s on 4 vCPUs (AMD EPYC)."]}}